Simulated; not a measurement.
{"formula": "BaPt3AuGa", "space_group": "P-6m2", "property": "orbital make-up of the electronic states", "method": {"name": "r²SCAN, with Löwdin's projections of the states", "program": "our DFT code", "known_error": "In our tests on 61 crystals, our DFT code and VASP agreed within 0.05 eV on a centre and 1 point on a share nine times in ten, but another choice of orbitals often changes a share by 10 to 60% of itself, and typically moves a centre by 0.1 eV, or by 0.3 for an early metal's d and 0.7 for a metal's p."}, "notes": ["Our DFT code projects the states on free atoms' orbitals, made orthogonal by Löwdin's method, and our own script averages over energy, so counts and shares are approximate.", "A shell's centre is the mean energy of the middle 80% of its filled states, over all its element's atoms, and its marks are the means around their 10% and 90% points. Its count includes its share of the bonds, so a formally empty shell has one too.", "Energies are from the Fermi level, and states are counted down to −12 eV, or −17 for Ba 5p, Ga 4s and Ga 4p. A shell may have gaps between its marks, so its centre is a mean and needn't be a level. Weight in a distant band can pull a mark far out, and the centre too.", "Densities of states are of both spins, and are converged to about 5%, except beside narrow peaks and in dips. Those at the Fermi level are averaged over about 0.1 eV, so beside a steep edge they take in its tail.", "The rest of the states lies in shells that aren't named, such as most elements' outer s, or in no orbital, as between the atoms. Most metals' empty p shells aren't projected on, so their neighbours' counts and shares take in part of that weight.", "The empty d shell of Ba is projected on for the shares, and not for the counts.", "The d shell of Ba is wide enough to take in part of the neighbours' states, so its weight at the Fermi level can be too high.", "These states are calculated without spin–orbit coupling, which would split Au 5d, Ba 5p and Pt 5d."], "values": {"filled_shells": {"Ba 5p": {"electrons_per_atom": 6.0, "centre_eV": -13.35, "lower_mark_eV": -13.5, "upper_mark_eV": -12.1}, "Pt 5d": {"electrons_per_atom": 9.1, "centre_eV": -2.99, "lower_mark_eV": -5.4, "upper_mark_eV": -1.3}, "Au 5d": {"electrons_per_atom": 9.6, "centre_eV": -4.65, "lower_mark_eV": -6.0, "upper_mark_eV": -2.0}, "Ga 4s": {"electrons_per_atom": 1.4, "centre_eV": -6.84, "lower_mark_eV": -9.0, "upper_mark_eV": -1.7}, "Ga 4p": {"electrons_per_atom": 2.3, "centre_eV": -3.9, "lower_mark_eV": -7.8, "upper_mark_eV": -0.7}}, "states_at_the_fermi_level_per_eV_per_atom": 0.31, "mean_states_per_eV_per_atom_in_ranges_from_the_fermi_level": {"−1.5 to 0 eV": 0.53, "−0.3 to 0 eV": 0.4, "0 to 0.3 eV": 0.29, "0 to 1.5 eV": 0.34}, "shares_at_the_fermi_level_percent": {"Pt 5d": 38, "Ga 4p": 18, "Ba 5d": 12, "Au 5d": 4, "Ga 4s": 2, "the rest": 25}, "states_at_the_fermi_level_per_eV_per_atom_of_its_element": {"Ba 5d": 0.23, "Pt 5d": 0.24, "Au 5d": 0.076, "Ga 4s": 0.044, "Ga 4p": 0.35}}, "structure": {"cell": {"a": 5.787, "c": 4.126}, "sites": [["Ba", "1a", 0, 0, 0], ["Pt", "3k", 0.5056, 0.4944, 0.5], ["Au", "1c", "1/3", "2/3", 0], ["Ga", "1e", "2/3", "1/3", 0]], "relaxed_in": "r²SCAN", "starting_structure": "a calculated one from the Open Quantum Materials Database"}, "ground_state": {"method": "r²SCAN", "program": "our DFT code", "energy_above_hull_meV_per_atom": 26, "magnetic_order": "none"}, "notes_on_the_results": {"notes": ["Within 1.5 eV of the Fermi level the density of states, per eV and atom and averaged over about 0.1 eV, is highest (0.88) at the lower end of that range. Within 1.5 eV of the Fermi level it is lowest (0.27) at +0.35 eV."]}, "run_times": {"this_property": ["Our DFT code, r²SCAN single point with density of states, 2 runs (6 atoms, 441 k-points, 2,704-point k-mesh for the density of states): 42 to 54 s each on 4 vCPUs (AMD EPYC).", "Of these, the runs added for the analysis of the shells (methods run: r²SCAN) used 2.8 vCPU-minutes.", "Of these, the runs added for the analysis of the Fermi level (methods run: r²SCAN) used 3.6 vCPU-minutes.", "A calculation may also rest on runs that weren't added for it."]}}